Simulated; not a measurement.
{"formula": "Ca2Sb", "space_group": "I4/mmm", "property": "Seebeck coefficient against doping and temperature", "of": {"carriers": "electrons"}, "method": {"name": "Boltzmann equation at a constant relaxation time, on HSE06's bands with spin–orbit coupling, as our own script fitted them to its levels and r²SCAN's", "program": "The DFT code and BoltzTraP2 26.3.1", "known_error": "In our tests on five undoped semimetals at 300 K, it had the wrong sign in two, and missed the measured coefficients by 8 to 79 μV/K, while it gave another, Fe₂VAl, a false gap of about 1 eV. In later tests with the DFT code on ScAs and WSi₂, whose bands overlap by over 1 eV, it had the right signs, and missed their small coefficients by up to 7 μV/K. In our tests on 16 doped crystals with gaps under 1 eV in r²SCAN, it missed 66 measured coefficients by 20 μV/K in the median, and nine in ten by under 70."}, "notes": ["BoltzTraP2 interpolated the bands from 136 k-points that symmetry leaves distinct, and misses further points near the edges by about 1 meV.", "The undoped values hang on the gap, and the coefficient above all on the assumption that electrons and holes have the same relaxation time. At 300 K they hold only for a perfect crystal, since a real one's defects can outnumber so few carriers.", "Each mass is that of one parabolic band with as many electrons and the same conductivity or Seebeck coefficient. Those are of the electrons alone, and count the undoped crystal's own among them.", "The values without an axis are for grains of all orientations side by side.", "While one sign of carrier conducts, the coefficient depends on how the relaxation time changes with energy, and not on its length. The second set of values has scattering in proportion to the density of states, which in doped crystals missed measurements by more, nearly always falling short, and sometimes had the wrong sign.", "Doping only moves the Fermi level in the static crystal's bands, which is crude at 10²¹ per cm³. Phonon drag and polarons are left out, and whether the crystal can be so doped or so heated isn't calculated."], "caution": "Some of these results are doubtful; see the notes after them.", "values": {"net_doping_per_cm3": [1e+18, 1e+19, 1e+20, 1e+21], "seebeck_coefficient_microvolt_per_K": {"300 K": [-514, -317, -132, -32], "600 K": [-240, -350, -195, -62], "900 K": [-188, -218, -226, -90]}, "seebeck_coefficient_with_scattering_by_density_of_states_microvolt_per_K": {"300 K": [-474, -281, -119, -8], "600 K": [-395, -354, -178, -21], "900 K": [-295, -290, -206, -39]}, "seebeck_coefficient_by_axis_microvolt_per_K": {"a": {"300 K": [-519, -322, -135, -27], "600 K": [-282, -358, -196, -54], "900 K": [-212, -237, -226, -81]}, "c": {"300 K": [-454, -257, -73, -99], "600 K": [168, -195, -158, -152], "900 K": [87, 24, -232, -175]}}, "conductivity_over_relaxation_time_1e18_per_ohm_m_s": {"300 K": [0.04, 0.39, 3.8, 35], "600 K": [0.18, 0.42, 3.7, 35], "900 K": [1.1, 1.2, 3.8, 35]}, "conductivity_over_relaxation_time_by_axis_1e18_per_ohm_m_s": {"a": {"300 K": [0.055, 0.55, 5.4, 48], "600 K": [0.24, 0.6, 5.3, 48], "900 K": [1.5, 1.7, 5.5, 47]}, "c": {"300 K": [0.0097, 0.092, 0.58, 7.2], "600 K": [0.049, 0.07, 0.45, 8.5], "900 K": [0.27, 0.27, 0.52, 9.9]}}, "undoped_seebeck_coefficient_microvolt_per_K": {"300 K": -195, "600 K": -190, "900 K": -184}, "undoped_seebeck_coefficient_with_scattering_by_density_of_states_microvolt_per_K": {"300 K": -562, "600 K": -388, "900 K": -295}, "undoped_seebeck_coefficient_by_axis_microvolt_per_K": {"a": {"300 K": -289, "600 K": -239, "900 K": -209}, "c": {"300 K": 346, "600 K": 230, "900 K": 93}}, "undoped_conductivity_over_relaxation_time_1e18_per_ohm_m_s": {"300 K": 0.00097, "600 K": 0.16, "900 K": 1.1}, "undoped_conductivity_over_relaxation_time_by_axis_1e18_per_ohm_m_s": {"a": {"300 K": 0.0012, "600 K": 0.22, "900 K": 1.5}, "c": {"300 K": 0.00043, "600 K": 0.051, "900 K": 0.27}}, "undoped_carriers_of_each_sign_per_cm3": {"300 K": 1.5e+16, "600 K": 3.2e+18, "900 K": 2.4e+19}, "fermi_level_above_the_conduction_band_bottom_eV": {"300 K": [-0.09, -0.03, 0.05, 0.36], "600 K": [-0.17, -0.11, 0.03, 0.35], "900 K": [-0.14, -0.13, -0.01, 0.33]}, "conductivity_mass_in_electron_masses": {"300 K": [0.71, 0.71, 0.74, 0.81], "600 K": [0.75, 0.75, 0.76, 0.81], "900 K": [0.77, 0.77, 0.78, 0.82]}, "seebeck_mass_in_electron_masses": {"300 K": [1.2, 1.2, 1.1, 1.1], "600 K": [1.0, 1.0, 0.99, 1.1], "900 K": [0.98, 0.98, 0.96, 1.1]}, "highest_power_factor_over_relaxation_time_1e10_W_per_m_K2_s": {"300 K": 6.8, "600 K": 14, "900 K": 28}, "doping_at_that_power_factor_per_cm3": {"300 K": 7e+19, "600 K": 2e+20, "900 K": 1e+21}, "seebeck_coefficient_at_that_power_factor_microvolt_per_K": {"300 K": -158, "600 K": -161, "900 K": -90}, "with_a_coefficient_of_at_least_100_microvolt_per_K": {"highest_power_factor_over_relaxation_time_1e10_W_per_m_K2_s": {"900 K": 27}, "doping_at_that_power_factor_per_cm3": {"900 K": 8e+20}, "seebeck_coefficient_at_that_power_factor_microvolt_per_K": {"900 K": -100}}, "gap_of_these_bands_eV": 0.43}, "structure": {"cell": {"a": 4.74, "c": 16.645}, "sites": [["Ca", "4c", 0, 0.5, 0], ["Ca", "4e", 0, 0, 0.1752], ["Sb", "4e", 0, 0, 0.3644]], "relaxed_in": "r²SCAN+rVV10", "starting_structure": "a calculated one from the Materials Project"}, "ground_state": {"method": "r²SCAN+rVV10", "program": "dft", "energy_above_hull_meV_per_atom": 0, "magnetic_order": "none"}, "notes_on_the_results": {"notes": ["The bands are r²SCAN's, corrected by a fit to HSE06's own levels at 49 k-points. Near the edges the fit misses a point that is left out of it by about 3 meV, on average.", "The bands have a gap of 0.43 eV, against a gap of 0.09 eV in r²SCAN with spin–orbit coupling.", "Within 0.3 eV of their bottom, the conduction bands have minima at the zone-boundary point k = (0.5, 0.5, 0.5) (2 valleys) and at the zone-boundary point k = (0.5, 0.5, 0) (2 valleys, 0.28 eV higher). Here k is in the reciprocal axes of the conventional cell. Valleys with a barrier of under 15 meV between them count as one.", "The undoped crystal's own electrons and holes change the coefficient by 10 μV/K or more up to 10¹⁹ per cm³ at 600 K and up to 10²⁰ at 900 K, and the second set's often at heavier doping and lower temperature too. Those values hang on the gap, and on giving electrons and holes the same relaxation time.", "The highest power factor is sought among the dopings of 10¹⁷ to 10²¹ per cm³ that give the coefficient the carriers' own sign, and leave the Fermi level within 0.5 eV of the gap. At 900 K it is still rising at one of those limits. At 900 K its coefficient is under 100 μV/K in size, so the carriers' own conduction of heat would leave a poor thermoelectric.", "The remaining notes are on the crystal's structure and ground state.", "In r²SCAN+rVV10, a gap as narrow as this crystal's is often half the real one, or less."]}, "run_times": {"this_property": ["r²SCAN single point, 2 runs (6 atoms): 4 s (75 k-points) and 7 s (243 k-points) on 4 vCPUs (AMD EPYC).", "r²SCAN single point with band energies, 2 runs (6 atoms, 147 k-points): 8 s (bands at 10 k-points) and 9 s (bands at 67 k-points) on 4 vCPUs (AMD EPYC).", "r²SCAN+SOC single point with band energies, 4 runs (6 atoms, 100 k-points): from 7 s (bands at 20 k-points) to 20 s (bands at 78 k-points) on 16 vCPUs (AMD EPYC), summing to 47 s.", "r²SCAN+SOC single point with band energies, 2 runs (6 atoms, 100 k-points): 16 s (bands at 8 k-points) and 16 s (bands at 5 k-points) on 4 vCPUs (AMD EPYC).", "Gaussian-process model of a hybrid's correction to the bands, 3 runs: 1 s each on 4 vCPUs, summing to 3 s.", "HSE06+SOC single point with band energies, 2 runs (6 atoms, 32 k-points, light settings): 91 s (bands at 23 k-points) and 1.7 min (bands at 18 k-points) on 16 vCPUs (AMD EPYC).", "BoltzTraP2, band interpolation and Boltzmann transport (6 atoms, 5 bands, 136 irreducible k-points): 3 s on 4 vCPUs (Intel Xeon).", "BoltzTraP2, band interpolation and search for valleys (6 atoms, 5 bands, 136 irreducible k-points): 2 s on 4 vCPUs (AMD EPYC).", "Together these used 69 vCPU-minutes."]}}